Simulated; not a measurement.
{"formula": "Zn(NH3)2Se4", "space_group": "P2_1", "property": "band gap", "method": {"name": "HSE06, without phonons or spin–orbit coupling, but for the values that name the coupling", "program": "dft", "known_error": "In our tests on 150 semiconductors to which it gave 1 to 4 eV, HSE06 missed the measured gap by 0.3 eV on average, and was up to about 1 eV too narrow in ionic ones."}, "notes": ["HSE06's band edges were sought on its k-mesh, at points where the ground state's bands lie at or near their edges, and where its own levels pointed to a narrower gap. So a place that symmetry doesn't fix is usually taken from those bands, and is only rough.", "Coordinates of k are in the reciprocal axes of the conventional cell."], "structure": {"cell": {"a": 5.75, "b": 11.36, "c": 6.334, "beta": 113.74}, "sites": [["Zn", "2a", 0.1708, 0, 0.1148], ["N", "2a", 0.1521, 0.1176, 0.8659], ["N", "2a", 0.1884, 0.5072, 0.8945], ["H", "2a", 0.0307, 0.6411, 0.2338], ["H", "2a", 0.1887, 0.5135, 0.7339], ["H", "2a", 0.2284, 0.0868, 0.7556], ["H", "2a", 0.3056, 0.4385, 0.9737], ["H", "2a", 0.2748, 0.5818, 0.9806], ["H", "2a", 0.2472, 0.1932, 0.937], ["Se", "2a", 0.0302, 0.8197, 0.6162], ["Se", "2a", 0.2853, 0.8092, 0.0199], ["Se", "2a", 0.3847, 0.2758, 0.4246], ["Se", "2a", 0.4621, 0.0709, 0.4878]], "relaxed_in": "r²SCAN+rVV10", "starting_structure": "a calculated one from the Materials Project"}, "values": {"band_gap_eV": 1.86, "gap_type": "indirect", "valence_top_at": "near k = (0.27, 0, −0.23)", "conduction_bottom_at": "zone-boundary point k = (0.5, 0, −0.5)", "least_direct_gap_eV": 1.95, "least_direct_gap_at": "near k = (0.41, 0, −0.33)", "band_gap_with_spin_orbit_eV": 1.82}, "ground_state": {"method": "r²SCAN+rVV10", "program": "dft", "energy_above_hull_meV_per_atom": 0, "band_gap_eV": 1.27, "magnetic_order": "none"}, "notes_on_the_results": {"notes": ["The gap with spin–orbit coupling is HSE06's, less the 0.04 eV that the coupling takes from the gap in r²SCAN on this structure."]}, "run_times": {"this_property": ["HSE06 single point with band energies (26 atoms, 40 k-points, bands at 7 k-points): 1.8 min on 16 vCPUs (AMD EPYC).", "r²SCAN single point, 2 runs (26 atoms): 14 s (24 k-points) and 63 s (126 k-points) on 4 vCPUs.", "r²SCAN single point with band energies, 3 runs (26 atoms, 24 k-points): from 38 s (bands at 78 k-points) to 57 s (bands at 39 k-points) on 4 vCPUs, summing to 2.5 min.", "r²SCAN single point with band energies (26 atoms, 24 k-points, bands at 27 k-points): 19 s on 16 vCPUs (Intel Xeon Platinum 8259CL).", "r²SCAN+SOC single point with band energies (26 atoms, 24 k-points, with a search for the band edges over many further k-points): 2.0 min on 16 vCPUs (AMD EPYC).", "Together these used 81 vCPU-minutes.", "Of these, the runs added for a study of the band edges with spin–orbit coupling (methods run: r²SCAN, r²SCAN+SOC) used 53 vCPU-minutes.", "A calculation may also rest on runs that weren't added for it."]}}